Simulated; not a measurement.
{"formula": "Ag2Sc2ZrS6", "space_group": "P-31m", "property": "band gap under pressure", "method": {"name": "r²SCAN, from cells of slightly less and more volume with the shape and atoms relaxed, at 0 K", "program": "dft", "known_error": "In our tests of r²SCAN on nine mostly stiff crystals without moments, the gap's dE/d ln V was on average 1.0 eV from the measured one and its dE/dP 7 meV per GPa, though a soft crystal's error per GPa can be many times that."}, "notes": ["The remaining notes are on the crystal's structure and ground state.", "r²SCAN puts Cu's and Ag's filled d levels too high, so such a compound's gap is typically 0.6 to 1.1 eV too narrow, and can close."], "values": {"gap_slope_with_pressure_meV_per_GPa": -60.5, "gap_slope_with_log_volume_eV": 3.92, "least_direct_gap_slope_with_log_volume_eV": 3.06, "hydrostatic_bulk_modulus_GPa": 64.7}, "structure": {"cell": {"a": 6.403, "c": 6.392}, "sites": [["Ag", "2c", "1/3", "2/3", 0], ["Sc", "2d", "1/3", "2/3", 0.5], ["Zr", "1b", 0, 0, 0.5], ["S", "6k", 0.3311, 0, 0.2726]], "relaxed_in": "r²SCAN", "starting_structure": "a calculated one from the Alexandria database"}, "ground_state": {"method": "r²SCAN", "program": "dft", "energy_above_hull_meV_per_atom": 19, "band_gap_eV": 1.15, "magnetic_order": "none"}, "notes_on_the_results": {"notes": ["With 2% less and more volume (steps of 0.02 in ln V), and the shape and atoms relaxed, the pressure changes by +1.36 and −1.23 GPa, which is a bulk modulus of 64.7 GPa. Each 1% of volume changes a by 0.26% and c by 0.47%.", "The r²SCAN gap changes by −79 meV when squeezed and by +78 meV when stretched, so dE/d ln V is 3.92 eV and dE/dP is −60.5 meV per GPa.", "The least direct gap changes by −62 meV when squeezed and by +61 meV when stretched, so its dE/d ln V is 3.06 eV and its dE/dP is −47.3 meV per GPa."]}, "run_times": {"this_property": ["r²SCAN relaxation in a fixed cell, 5 runs (11 atoms, 192 k-points): from 6 s (2 steps) to 11 s (3 steps) on 16 vCPUs (AMD EPYC), summing to 40 s.", "r²SCAN single point with band energies, 3 runs (11 atoms, 4×4×4 k-mesh, bands at 19 k-points): 8 to 10 s each on 4 vCPUs (AMD EPYC), summing to 27 s.", "Together these used 12 vCPU-minutes."]}}